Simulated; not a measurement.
{"formula": "Cr3Si", "space_group": "Pm-3n", "property": "relaxed structure and ground state", "method": {"name": "LDA", "program": "dft", "in_general": "The crystal is relaxed with density functional theory in a plane-wave PAW code, using LDA, the local density approximation, with spin. DFT starts from a learned potential's guess (PET-MAD or PET-OMat) where that lies near the starting structure, and from the starting structure too where the guess goes far. A few collinear magnetic orders are tried wherever a moment survives, and the relaxation keeps the starting symmetry unless such an order lowers it. All this is at 0 K, for perfectly ordered crystals, without zero-point energy, spin–orbit coupling, a Hubbard U or long-range dispersion forces.", "caveats": ["Its PAW files were made for PBE, and in tests two programs' LDA formation energies typically differed by 0.01 eV per atom, and by 0.02 in oxides."]}, "structure": {"cell": {"a": 4.427}, "sites": [["Cr", "6c", 0.25, 0, 0.5], ["Si", "2a", 0, 0, 0]], "relaxed_in": "LDA", "starting_structure": "a measured one from the Crystallography Open Database", "before_relaxation": {"space_group": "Pm-3n", "cell": {"a": 4.555}, "sites": [["Cr", "6c", 0.25, 0, 0.5], ["Si", "2a", 0, 0, 0]]}}, "values": {"volume_Å3_per_atom": 10.85, "density_g_per_cm3": 7.04, "formation_energy_eV_per_atom": -0.405, "band_gap_eV": 0.0, "magnetic_order": "none"}, "measured": ["Measured at an unlisted temperature: a = 4.555 Å (Arkiv foer Kemi, Mineralogi och Geologi, A 11, 1, 1933; COD 1010032). Cells that old were often given in kX units, and so may be 0.2% too short. The relaxed volume is 8.2% smaller."], "notes_on_the_results": {"notes": ["Relaxed Cr₃Si: space group Pm-3n, 8 atoms in the primitive cell, 10.85 Å³ per atom, 7.04 g/cm³", "Neighbours: Cr has 10 Cr (2 at 2.21 and 8 at 2.71 Å) and 4 Si at 2.48 Å. Si has 12 Cr at 2.48 Å [icosahedron]. The shortest Si–Si distance is 3.83 Å.", "Formation energy: −0.405 eV per atom, from bcc Cr (space group Im-3m) and Si (space group Fd-3m).", "Magnetism: no moments. No lower state came from starting with parallel or opposed spins.", "Band gap (LDA): none, so it is a metal. The density of states at the Fermi level, averaged over about 0.1 eV, is 0.63 per eV per atom."]}, "run_times": {"this_calculation": ["LDA single point, 19 runs: from 3 s (8 atoms, 500 k-points, light settings) to 2.6 min (16 atoms, 250 k-points, spin-polarised, light settings) on 4 vCPUs (Intel Xeon), summing to 15 min.", "LDA relaxation (8 atoms, 500 k-points, 4 steps): 11 s on 4 vCPUs (Intel Xeon).", "LDA single point with band energies, 2 runs (8 atoms, 500 k-points, bands at 118 k-points): 4 to 11 s each on 4 vCPUs.", "Together these used 60 vCPU-minutes."]}}